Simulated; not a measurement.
{"material": "amorphous SiO₂/largely crystalline HfO₂ with an oxide layer of 50% B and 50% Pa, at 3.6×10¹⁴ cations/cm²", "family": "thinner and thicker dipole layers between amorphous silica and largely crystalline hafnia", "design": {"dopant": "Pa", "codopant": "B", "share": 50, "cations": 4}, "added_cations_1e14_per_cm2": {"B": 1.81, "Pa": 1.81}, "method": "Learned potentials made this structure. NEP89 quenched the two films, and PET-MAD relaxed them, and then, with every mass set to 25 u, melted the middle of the stack at 5000 K, held it at 3200 K for 4.5 ps, cooled it to 1400 K in 9 ps and then to 100 K, and relaxed it. r²SCAN at 500 eV (PAW, Γ point, dipole correction) then relaxed it for up to 12 steps, towards 0.12 eV/Å. Atoms tagged 0 stayed where the potentials put them, and those tagged 2 moved as one body. The undoped stacks' and crystalline oxides' values were calculated beforehand in the DFT code, with the same PAW files. A threshold shift is the vacuum step of a blank, which is the same stack with a layer of HfO₂, less this stack's. The blank's layer has as many cations as this one. What HSE06 adds to the blank is taken from a blank with eight. No cell was tested for whether bonds still join the silica to the hafnia.", "check_against_measurements": "At this dose the method failed its check. With La, Al and Y, mean shifts from the blank were 0.165 V off, where predicting no shift gives 0.166, though the three came out in the measured order. From the stack with no layer, which wasn't the check's zero, they were 0.05 V off. The measured values were interpolated or scaled from other doses, and the other elements and quantities are unchecked at this one. No measured shift was compared for B. No measured shift was compared for Pa.", "limits": "There is no silicon channel, gate metal or fixed charge, and the layer was put at the interface by hand. The potentials have no explicit long-range electrostatics. PET-MAD's energies favour large dipoles more than r²SCAN's do, so it probably exaggerates differences between layers. The slab's free faces can set its gap. The melt's height is fixed by an assumed volume for each oxide, which the added thickness mostly repeats.", "note": "This is one small glass. Its step scatters from glass to glass by 0.6 to 1.2 V, depending on the layer, so only the mean of many is a prediction. A state's shares are as the DFT code divides it among the atoms, and another division would give other shares.", "zero_of_the_shifts": "The blank only adds HfO₂ to HfO₂, which should shift nothing, yet its vacuum step lies 0.21 ± 0.05 V from that of the stack with no layer, for an unknown cause. So the zero of these shifts is unsure by about that much, and those from the blank were mostly more negative than the measured ones.", "threshold_shift_of_all_cells_V": {"mean": -0.231, "standard_error": 0.065, "cells": 126, "mean_from_the_stack_with_no_layer": -0.014}, "r2SCAN": {"vacuum_step_hafnia_less_silica_eV": 0.27, "slab_gap_eV": 1.882, "highest_filled_state_shares": {"O": 0.96, "Si": 0.0, "Hf": 0.04, "B": 0.0, "Pa": 0.0}, "lowest_empty_state_shares": {"O": 0.08, "Si": 0.0, "Hf": 0.0, "B": 0.0, "Pa": 0.91}, "threshold_shift_V": -2.138, "largest_force_left_eV_per_angstrom": 0.081, "dopants": {"B": {"effective_coordination_number": 2.99, "oxygen_bond_angstrom": 1.371, "share_of_its_oxygens_on_Si": 0.17, "share_of_its_oxygens_on_Hf": 0.67}, "Pa": {"effective_coordination_number": 4.61, "oxygen_bond_angstrom": 2.132, "share_of_its_oxygens_on_Si": 0.6, "share_of_its_oxygens_on_Hf": 0.3}}, "Si_O_Si_bridges": 39, "oxygens_on_one_Si": 18, "O_O_bonds": 0}, "structure_from_the_learned_potentials": {"cell_angstrom": [10.5, 10.5, 28.0], "elements": "O O O O Si O O Si Si Si O O Si O O O O Si Si O O O O O Si Si O Si O O O O O Si Si Si O Si Si Si Si O O O O O O Si O O O O O O O O O O Si Si Si O O Si O O Si O O O Si O O O Hf O O Hf O O O Hf O O Hf O Hf Hf O O O O Hf Hf Hf O O O Hf Hf O O O O O O O Hf Hf Hf Hf O O Hf Hf O O O O Hf O O Hf Hf O Hf O Hf O O O Hf O O O O O O Hf O O O O O O O O O B O O Pa O B Pa O", "tags": "010010111110011101101110100110101000000001110010011010100001000001101110212112121222212221121112211222222211111112221111121121121212121222221211111111111111", "positions_angstrom": [[6.782, 2.084, 7.594], [6.158, 4.301, 11.128], [2.41, 1.189, 8.391], [6.141, 0.869, 5.354], [9.399, 6.265, 14.005], [6.708, 7.78, 6.623], [4.084, 10.13, 10.588], [1.702, 0.629, 12.358], [10.055, 4.96, 9.849], [5.974, 5.969, 11.008], [9.798, 5.374, 15.273], [4.824, 8.987, 5.475], [7.979, 6.825, 7.041], [3.278, 4.32, 13.174], [8.675, 4.105, 10.182], [7.409, 8.995, 15.408], [10.348, 5.186, 8.276], [2.786, 0.23, 9.748], [8.663, 7.472, 10.013], [9.706, 1.882, 7.996], [1.95, 1.084, 10.837], [6.559, 3.751, 16.148], [9.889, 6.5, 10.372], [5.014, 4.557, 7.791], [5.346, 2.862, 10.672], [10.426, 5.354, 6.661], [1.465, 5.712, 6.209], [9.25, 10.279, 11.638], [2.113, 9.292, 9.419], [2.702, 5.34, 8.486], [0.118, 0.231, 12.449], [10.083, 3.88, 6.104], [5.367, 9.9, 13.357], [9.359, 0.531, 8.831], [7.016, 2.098, 5.981], [4.957, 0.007, 6.082], [5.346, 5.989, 5.532], [6.513, 0.741, 8.451], [1.21, 9.049, 8.114], [5.143, 7.518, 6.142], [9.977, 2.309, 6.45], [7.278, 6.822, 10.608], [2.358, 9.696, 12.773], [4.782, 2.646, 14.471], [9.336, 6.486, 6.165], [7.905, 10.429, 8.47], [4.666, 2.248, 11.997], [2.366, 6.455, 7.359], [0.948, 1.643, 6.115], [4.817, 6.128, 9.874], [6.078, 1.602, 9.877], [7.331, 5.355, 7.23], [4.098, 9.817, 17.89], [8.602, 1.874, 5.641], [4.067, 3.494, 9.884], [1.222, 7.476, 7.905], [6.362, 3.542, 5.581], [3.753, 7.246, 7.005], [2.174, 0.802, 6.795], [5.578, 10.442, 17.78], [5.979, 4.816, 6.511], [10.334, 9.829, 8.39], [5.356, 10.391, 7.68], [4.13, 4.898, 9.107], [1.809, 9.721, 6.767], [9.041, 5.27, 12.775], [3.718, 2.747, 13.232], [3.577, 0.885, 5.975], [9.317, 0.921, 10.422], [2.37, 1.805, 13.281], [6.208, 3.5, 14.586], [8.545, 7.534, 8.36], [7.659, 5.408, 20.819], [9.143, 3.679, 17.458], [2.407, 6.527, 21.116], [2.05, 6.643, 18.798], [9.439, 6.773, 19.004], [9.409, 1.275, 21.117], [8.176, 1.273, 16.437], [7.657, 7.934, 20.627], [0.981, 9.895, 18.076], [4.157, 3.943, 22.216], [4.149, 2.686, 20.633], [5.907, 7.899, 22.579], [2.407, 1.278, 21.117], [5.796, 1.312, 18.735], [5.909, 6.525, 21.111], [4.156, 9.192, 22.214], [2.41, 5.093, 22.646], [2.167, 10.362, 15.388], [6.108, 6.548, 18.878], [0.654, 7.933, 20.63], [7.675, 7.77, 18.503], [1.459, 8.443, 14.561], [4.238, 2.868, 18.568], [5.91, 5.091, 22.639], [0.655, 2.684, 20.635], [0.094, 7.342, 13.706], [4.19, 8.942, 12.262], [5.908, 1.276, 21.116], [9.408, 2.648, 22.587], [2.405, 7.9, 22.585], [5.907, 10.34, 22.642], [2.408, 10.342, 22.643], [4.157, 0.161, 20.824], [7.657, 2.683, 20.632], [7.154, 6.916, 16.566], [7.736, 2.566, 18.15], [9.626, 0.152, 17.321], [2.527, 5.839, 17.035], [5.8, 5.353, 17.294], [8.104, 0.069, 12.709], [4.253, 6.03, 15.862], [0.657, 9.189, 22.214], [7.658, 9.188, 22.212], [9.408, 10.338, 22.644], [7.29, 2.572, 13.794], [3.204, 7.632, 13.741], [10.404, 9.953, 15.163], [10.316, 3.601, 15.888], [0.607, 1.438, 16.285], [7.658, 0.159, 20.825], [0.54, 7.953, 18.496], [4.271, 5.878, 13.834], [9.407, 7.897, 22.582], [2.639, 0.531, 17.406], [3.943, 4.784, 18.015], [7.659, 3.942, 22.212], [6.762, 9.484, 18.235], [9.407, 5.091, 22.641], [3.738, 2.072, 16.879], [0.658, 3.94, 22.219], [2.591, 1.62, 19.053], [5.906, 2.651, 22.584], [6.18, 3.827, 18.591], [0.658, 0.157, 20.824], [0.66, 5.406, 20.826], [2.406, 2.65, 22.589], [9.41, 6.525, 21.112], [4.149, 7.936, 20.63], [9.128, 1.21, 18.904], [4.157, 5.41, 20.825], [5.194, 6.872, 12.197], [9.283, 8.728, 17.551], [1.526, 4.303, 16.494], [6.007, 4.955, 13.922], [1.485, 7.537, 16.357], [0.47, 4.12, 10.913], [0.882, 0.338, 15.476], [10.13, 2.942, 13.878], [8.023, 7.059, 14.317], [9.272, 3.319, 12.088], [9.013, 8.877, 10.82], [7.535, 7.646, 15.433], [6.95, 0.373, 14.567], [5.705, 0.42, 16.215]]}, "structure_after_r2SCAN": {"cell_angstrom": [10.5, 10.5, 28.0], "elements": "O O O O Si O O Si Si Si O O Si O O O O Si Si O O O O O Si Si O Si O O O O O Si Si Si O Si Si Si Si O O O O O O Si O O O O O O O O O O Si Si Si O O Si O O Si O O O Si O O O Hf O O Hf O O O Hf O O Hf O Hf Hf O O O O Hf Hf Hf O O O Hf Hf O O O O O O O Hf Hf Hf Hf O O Hf Hf O O O O Hf O O Hf Hf O Hf O Hf O O O Hf O O O O O O Hf O O O O O O O O O B O O Pa O B Pa O", "tags": "010010111110011101101110100110101000000001110010011010100001000001101110212112121222212221121112211222222211111112221111121121121212121222221211111111111111", "positions_angstrom": [[6.782, 2.084, 7.594], [6.207, 4.266, 10.982], [2.41, 1.189, 8.391], [6.141, 0.869, 5.354], [9.553, 6.039, 13.96], [6.708, 7.78, 6.623], [4.159, 10.059, 10.494], [1.85, 0.508, 12.348], [10.128, 4.893, 9.854], [6.042, 5.922, 10.937], [9.912, 5.152, 15.245], [4.824, 8.987, 5.475], [7.979, 6.825, 7.041], [3.425, 4.104, 13.351], [8.803, 3.967, 10.209], [7.561, 8.829, 15.215], [10.348, 5.186, 8.276], [2.843, 0.209, 9.728], [8.734, 7.419, 9.995], [9.706, 1.882, 7.996], [2.078, 1.074, 10.86], [6.878, 3.702, 15.884], [9.936, 6.435, 10.371], [5.014, 4.557, 7.791], [5.368, 2.855, 10.609], [10.426, 5.354, 6.661], [1.465, 5.712, 6.209], [9.368, 10.188, 11.625], [2.106, 9.296, 9.418], [2.702, 5.34, 8.486], [0.238, 0.19, 12.404], [10.083, 3.88, 6.104], [5.437, 9.774, 13.247], [9.359, 0.531, 8.831], [7.016, 2.098, 5.981], [4.957, 0.007, 6.082], [5.346, 5.989, 5.532], [6.513, 0.741, 8.451], [1.21, 9.049, 8.114], [5.143, 7.518, 6.142], [9.977, 2.309, 6.45], [7.338, 6.782, 10.55], [2.431, 9.52, 12.627], [5.163, 2.37, 14.355], [9.336, 6.486, 6.165], [7.905, 10.429, 8.47], [4.749, 2.195, 11.926], [2.366, 6.455, 7.359], [0.948, 1.643, 6.115], [4.839, 6.134, 9.845], [6.088, 1.577, 9.846], [7.331, 5.355, 7.23], [4.223, 9.523, 17.803], [8.602, 1.874, 5.641], [4.058, 3.487, 9.87], [1.222, 7.476, 7.905], [6.362, 3.542, 5.581], [3.753, 7.246, 7.005], [2.174, 0.802, 6.795], [5.713, 10.118, 17.684], [5.979, 4.816, 6.511], [10.334, 9.829, 8.39], [5.356, 10.391, 7.68], [4.13, 4.898, 9.107], [1.809, 9.721, 6.767], [9.197, 5.048, 12.73], [3.924, 2.555, 13.277], [3.577, 0.885, 5.975], [9.372, 0.868, 10.432], [2.614, 1.568, 13.337], [6.513, 3.394, 14.356], [8.545, 7.534, 8.36], [7.864, 5.075, 20.666], [9.359, 3.343, 17.394], [2.612, 6.194, 20.963], [2.252, 6.359, 18.667], [9.643, 6.473, 18.84], [9.614, 0.943, 20.964], [8.248, 0.988, 16.32], [7.862, 7.602, 20.474], [1.117, 9.611, 17.895], [4.362, 3.611, 22.063], [4.354, 2.354, 20.48], [6.113, 7.567, 22.426], [2.612, 0.946, 20.964], [5.969, 0.997, 18.597], [6.114, 6.193, 20.958], [4.362, 8.86, 22.061], [2.615, 4.76, 22.493], [2.316, 10.103, 15.262], [6.35, 6.213, 18.743], [0.86, 7.601, 20.477], [7.876, 7.478, 18.374], [1.61, 8.198, 14.474], [4.425, 2.577, 18.42], [6.116, 4.759, 22.487], [0.861, 2.352, 20.482], [0.258, 7.082, 13.626], [4.277, 8.803, 12.146], [6.114, 0.944, 20.963], [9.614, 2.316, 22.435], [2.61, 7.568, 22.432], [6.113, 10.008, 22.49], [2.614, 10.01, 22.491], [4.362, -0.171, 20.671], [7.862, 2.351, 20.479], [7.299, 6.743, 16.419], [7.965, 2.251, 18.131], [9.761, -0.165, 17.131], [2.758, 5.602, 16.928], [6.007, 5.09, 17.141], [8.216, -0.07, 12.69], [4.491, 5.886, 15.759], [0.863, 8.856, 22.062], [7.864, 8.856, 22.06], [9.614, 10.006, 22.491], [7.613, 2.497, 13.569], [3.332, 7.468, 13.615], [10.55, 9.712, 15.033], [10.519, 3.379, 15.812], [0.75, 1.195, 16.144], [7.864, -0.174, 20.673], [0.726, 7.66, 18.361], [4.428, 5.736, 13.772], [9.612, 7.565, 22.429], [2.79, 0.257, 17.284], [4.157, 4.49, 17.833], [7.865, 3.61, 22.059], [6.912, 9.169, 18.104], [9.612, 4.759, 22.489], [3.889, 1.799, 16.724], [0.864, 3.608, 22.066], [2.769, 1.337, 18.903], [6.112, 2.319, 22.431], [6.369, 3.493, 18.363], [0.864, -0.175, 20.672], [0.865, 5.074, 20.673], [2.612, 2.318, 22.436], [9.615, 6.192, 20.96], [4.354, 7.604, 20.477], [9.329, 0.836, 18.764], [4.362, 5.077, 20.672], [5.309, 6.797, 12.148], [9.449, 8.422, 17.38], [1.721, 4.095, 16.365], [6.147, 4.79, 13.65], [1.682, 7.272, 16.23], [0.627, 4.079, 10.845], [1.036, 0.094, 15.348], [10.436, 2.791, 13.791], [8.186, 6.861, 14.202], [9.505, 3.132, 12.051], [9.124, 8.812, 10.786], [7.687, 7.471, 15.304], [7.007, 0.214, 14.492], [5.783, 0.071, 16.103]]}, "run_times": ["melt and quench of 2 cells with the learned potential PET-MAD, 64 runs (156 atoms): 2,902 to 4,770 s each on 4 vCPUs (AMD EPYC).", "r²SCAN relaxation, 127 runs (156 atoms): 248 to 3,036 s each on 16 vCPUs (AMD EPYC, Intel Xeon).", "HSE06 single point, 4 runs (156 atoms): 382 to 562 s each on 16 vCPUs (AMD EPYC)."]}